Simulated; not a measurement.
{"formula": "La(CN2)Cl", "space_group": "P2_1/m", "property": "point defect", "of": {"defect": "Cl on N's site", "site": ["N", "2e", 0.1225, 0.25, 0.881]}, "method": {"name": "r²SCAN supercell at one k-point, searched from several starting structures in PBEsol, corrected for its size, and set against HSE06's band edges", "program": "VASP 6.6.1, with our DFT code for the band edges and the permittivity, and pydefect 0.10.1 for the correction"}, "notes": ["The remaining notes are on the crystal's structure and ground state.", "The gap in r²SCAN is typically 20 to 30% too narrow, by our tests."], "caution": "Some of these results are doubtful; see the notes after them.", "values": {"host_band_gap_eV": 4.66, "stable_charges": [0, -2, -4], "further_charges_may_be_stable": true, "transition_levels": [{"charges": "0/-2", "above_valence_band_eV": 3.65, "below_conduction_band_eV": 1.01}, {"charges": "-2/-4", "above_valence_band_eV": 4.18, "below_conduction_band_eV": 0.48}], "formation_energy_with_fermi_level_at_valence_band_top_eV": {"0": 3.3, "-1": 7.38, "-2": 10.61, "-3": 14.8, "-4": 18.97}, "formation_energy_with_fermi_level_in_mid_gap_eV": 3.3, "growth_for_these_energies": {"chemical_potentials_from_elements_at_0_K_eV": {"Cl": -2.79, "N": -0.72}, "in_equilibrium_with": ["elemental C", "solid La₂NCl₃ from the Materials Project", "solid La₂(CN₂)NCl from the Materials Project"]}, "capture_of_a_carrier": {"charge_before": -2, "captures": "hole", "zero_phonon_line_eV": 3.23, "relaxation_energy_eV": 0.8, "mean_phonon_energy_meV": 102, "huang_rhys_factor": null, "classical_barrier_to_nonradiative_capture_eV": 1.85, "emission_peak_if_radiative_eV": 2.43, "emission_width_at_300_K_eV": 0.69}}, "structure": {"cell": {"a": 5.338, "b": 4.035, "c": 7.589, "beta": 100.43}, "sites": [["La", "2e", 0.1781, 0.25, 0.236], ["C", "2e", 0.3466, 0.25, 0.8588], ["N", "2e", 0.1225, 0.25, 0.881], ["N", "2e", 0.5676, 0.25, 0.841], ["Cl", "2e", 0.7445, 0.25, 0.4567]], "relaxed_in": "r²SCAN", "starting_structure": "a measured one from the Crystallography Open Database"}, "ground_state": {"method": "r²SCAN", "program": "our DFT code", "energy_above_hull_meV_per_atom": 0, "magnetic_order": "none"}, "notes_on_the_results": {"notes": ["Charges from +2 to −4 were calculated, in a supercell of 60 atoms whose images lie 9.7 Å apart. There, at one mean-value k-point, away from Γ, VASP relaxed 27 defect structures with PBEsol, and then, with r²SCAN, the best at each charge that the defect held. A relaxation stops, often at its first step in the second functional, once it is predicted to gain under 4 meV more in the first or 8 meV in the second, and that gain is counted. One that runs out of steps may have up to 50 meV left. The size correction (after Kumagai and Oba) uses a static permittivity of 11.7 to 17.7 by axis. Of two sites it is on the one that is lowest at a charge of +2, by 0.11 eV in PBEsol. Its other charges were started only there, and on another site its levels may differ.", "Aligned by the mean electrostatic potential, HSE06's valence-band top lies 0.47 eV below r²SCAN's, and its conduction-band bottom 0.47 eV above r²SCAN's, whose gap is 3.72 eV with the supercell's settings. Unless it is said below, a deep level stays put while those edges move, so its depth changes by that edge's shift.", "The level (0/−2) takes more than one electron at once (negative U), and there the charge −1 lies 0.42 eV higher. The level (−2/−4) takes more than one electron at once, but there the charge −3 lies 0.01 eV higher, so near that a negative U isn't shown.", "At a charge of +2, it has 1 C at 1.59 Å, where N had 1 C at 1.24 Å. At a charge of 0, it has 1 C at 2.54 Å, 3 La at 2.73 to 2.85 Å and 2 N at 2.83 to 2.93 Å, where N had 1 C at 1.24 Å, 2 N at 2.45 to 2.92 Å and 3 La at 2.63 to 2.66 Å, and one C atom has moved 1.5 Å away from the defect's site. At a charge of −2, it has 1 C at 2.72 Å, 3 La at 2.75 to 2.84 Å, 4 N at 2.80 to 3.22 Å and 2 Cl at 3.30 Å, where N had 1 C at 1.24 Å, 4 N at 2.45 to 3.15 Å, 3 La at 2.63 to 2.66 Å and 2 Cl at 3.44 Å, and one C atom has moved 1.7 Å away from the defect's site. At a charge of −4, it has 1 C at 2.64 Å, 3 La at 2.75 to 2.86 Å, 2 N at 3.03 to 3.06 Å and 2 Cl at 3.18 Å, where N had 1 C at 1.24 Å, 2 N at 2.45 to 2.92 Å and 3 La at 2.63 to 2.66 Å, and lies 0.3 Å off the site, and one C atom has moved 1.8 Å away from the defect's site.", "By these energies the crystal can't form from Cl₂ and N₂ at 1000 K and 1 bar (−1.20 eV for Cl and −1.03 eV for N), so the growth that needs the least of those gases is taken, whether or not it is the best.", "At a charge of −2 the defect can capture a hole from the valence-band top, which frees 3.23 eV. The atoms then move, by 3.2 amu^½ Å in mass-weighted distance, and give 0.80 eV to phonons, so the emission peaks at 2.43 eV. Of that relaxation, 0.25 eV is the correction for the cell's size, mostly for the ions' polarisation beyond it. The motion and its forces are only those within the cell. By the forces that set off that motion, the phonons' mean energy is 102 meV, and so the Huang–Rhys factor is 7.8. That makes the band 0.67 eV wide at half its height in the cold, and 0.69 eV at 300 K. The two states' parabolas cross 1.8 eV up, which is the classical barrier to capture without light. Any error in HSE06's gap passes into these energies. This capture is at the level (−1/−2), 3.23 eV above the valence-band top and 1.43 eV below the conduction-band bottom. That isn't among the levels above, since the state at a charge of −1 misses being stable by 0.42 eV where it comes nearest. In that state, with one unpaired electron and 57% of the atoms' spin on two N and one C, it has 1 C at 2.74 Å, 3 La at 2.76 to 2.85 Å, 6 N at 2.78 to 3.32 Å and 1 Cl at 3.32 Å, where N had 1 C at 1.24 Å, 6 N at 2.45 to 3.16 Å, 3 La at 2.63 to 2.66 Å and 1 Cl at 3.44 Å, and one C atom has moved 1.7 Å away from the defect's site. Stiff modes rule the phonons' mean energy, and far softer ones the atoms' motion, so that Huang–Rhys factor can't be trusted. The hole is taken from its band's edge, though by this method it first traps itself in this crystal, by 0.41 eV, which would lower the zero-phonon line by as much. In our tests in GaN, this method's emission peaks were 0.15 to 0.9 eV too low.", "Much of the conduction-band bottom lies on La, whose 4f levels r²SCAN misplaces, so the defect's levels are less sure than usual.", "At a charge of +2, but for the move of the valence-band top to HSE06's, holes are bound hardly more deeply than in the perfect crystal, if at all, and may lie on the host. So that charge isn't counted. Whether a charge more positive than 0 is stable isn't known, since that turns on an energy that this method can't give.", "These numbers aren't settled, and are only for information. With the Fermi level at the valence-band top, the formation energy came out at 1.74 eV at a charge of +2 and 2.94 eV at +1. Counted from the valence-band top, the runs put the level (+2/0) at 0.78 eV.", "Only the nearest neighbours are listed, so longer bonds may be left out. HSE06 often makes so wide a gap too narrow, by a few tenths of an eV or, in the widest, by over 2 eV, so levels may lie further from one edge or both than is given, and one just inside the true gap may be missed. The edges' error also passes into the formation energies of charged states, and of those with a shallow or localised carrier."], "on_the_method": {"known_error": "This sort of defect wasn't checked systematically, but donors' levels deeper than 0.1 eV were 0.4 eV from measured ones on average, and anion vacancies' 0.6 eV; formation energies were 0.5 eV off for Schottky and Frenkel pairs, nearly all in halides, and a like calculation of neutral oxygen vacancies was 0.8 eV off."}}, "run_times": {"this_property": ["Our DFT code, r²SCAN single point (10 atoms, 60 k-points): 7 s on 4 vCPUs (Intel Xeon 6975P-C).", "Our DFT code, HSE06 single point with band energies (10 atoms, 36 k-points, bands at 3 k-points): 48 s on 16 vCPUs (Intel Xeon).", "Our DFT code, r²SCAN single point with band energies (10 atoms, 120 k-points, bands at 4 k-points): 4 s on 4 vCPUs (AMD EPYC).", "Our DFT code, r²SCAN DFPT Γ-point phonons, permittivity and Born charges with their ground state (10 atoms, 60 k-points, further k-points of its own for the field's response): 21 s on 16 vCPUs (AMD EPYC).", "pydefect, finite-size charge corrections, 36 runs: 2 to 4 s each on 4 vCPUs, summing to 89 s.", "Its runs, timed or not, include those on the perfect crystal, and any on an element, but not those behind its hull of competing phases."]}}